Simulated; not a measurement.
{"formula": "YSn", "space_group": "Cmcm", "property": "magnetic ground state among collinear orders", "method": {"name": "r²SCAN", "program": "dft", "known_error": "On metals with no moment on V to Ni or in an f shell in our tests, it told rightly whether a magnet has a net moment or is an antiferromagnet in 4 of 7, gave moments to 7 of 18 that have no magnetic order, and made weak magnets' moments several times too large. Its competing phases and elements may have used any of our builds. Put on one zero, their energies agreed within 0.13 meV per atom in nine of ten, but about one magnetic run in fifty ended in another state."}, "notes": ["The moments are spins alone, and a site's is that within a sphere whose radius is about 0.4 of its atom's shortest bond.", "A label such as Y1 counts that element's sites, in the structure's order.", "The values with spin–orbit coupling rest on a further run, with no atom moved and the spins started along c. All the others leave it out.", "This is the lowest state found from seven collinear starts."], "caution": "Some of these results are doubtful; see the notes after them.", "values": {"magnetic_order": "ferromagnetic", "kind_of_order_is_decided_in_this_method": false, "net_moment_μB_per_formula_unit": 0.09, "magnetisation_T": 0.02, "site_moments_μB": {"Y1": 0.04, "Y2": 0.03}, "spin_polarisation_at_fermi_level_percent": -9, "with_spin_orbit": {"net_spin_moment_μB_per_formula_unit": 0.08}, "without_it_on_the_same_k_points": {"net_spin_moment_μB_per_formula_unit": 0.08}}, "structure": {"cell": {"a": 4.557, "b": 13.9, "c": 6.985}, "sites": [["Y", "4c", 0, 0.0432, 0.25], ["Y", "4c", 0, 0.7783, 0.25], ["Sn", "8f", 0, 0.3927, 0.0375]], "relaxed_in": "r²SCAN", "starting_structure": "a calculated one from the Alexandria database"}, "ground_state": {"method": "r²SCAN", "program": "dft", "energy_above_hull_meV_per_atom": 33}, "notes_on_the_results": {"notes": ["Its moments are too faint for the states to be ranked, so the kind of order isn't decided.", "The polarisation is averaged over about 0.1 eV, and is negative since it favours the minority spin.", "The crystal lies 33 meV per atom above another structure of this formula, one built by analogy in space group Cmcm too but with its atoms arranged differently.", "DFT often gives a metal weak moments that the real one lacks, so this one's may not be real."]}}